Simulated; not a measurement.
{"formula": "AuInS2", "space_group": "R-3m", "property": "large polarons", "method": {"name": "r²SCAN, by Fröhlich's model and Feynman's solution of it, from the band masses, the Born charges and the vibrations at Γ", "program": "dft", "known_error": "In our tests on six simple semiconductors and halides, the electrons' coupling lay within 20% of the value that follows from measurements in five (listed by Devreese, arXiv:cond-mat/0004497) and was half of it in CuCl (whose measured phonon we took from memory), and holes, edges of d or f bands and compounds of Pb, Bi or Po weren't tested."}, "notes": ["Spin–orbit coupling is left out. Where an edge is made of the levels of Au or In, other than s levels, it can change that carrier's mass severalfold, and the other values change with the mass.", "Masses are in electron masses, at the polar phonons' energy from each band edge, and α is the Fröhlich coupling. The model leaves out short-range forces, which can trap a carrier whatever its α.", "Here k is in the reciprocal vectors of the cell that is given.", "The remaining notes are on the crystal's structure and ground state.", "The gap in r²SCAN is typically 20 to 30% too narrow, by our tests."], "caution": "Some of these results are doubtful; see the notes after them.", "values": {"electron_frohlich_coupling": 0.616, "electron_polaron_binding_meV": 16, "electron_polaron_mass_m_e": 0.24, "hole_frohlich_coupling": 1.19, "hole_polaron_binding_meV": 31, "hole_polaron_mass_m_e": 0.82, "mean_longitudinal_polar_phonon_meV": 26}, "structure": {"cell": {"a": 3.882, "c": 21.91}, "sites": [["Au", "3a", 0, 0, 0], ["In", "3b", 0, 0, 0.5], ["S", "6c", 0, 0, 0.1042]], "relaxed_in": "r²SCAN", "starting_structure": "a calculated one from the Open Quantum Materials Database"}, "ground_state": {"method": "r²SCAN", "program": "dft", "energy_above_hull_meV_per_atom": 0, "magnetic_order": "none"}, "notes_on_the_results": {"notes": ["ε∞ is 6.89 and ε₀ is 10.8, and 1/ε∞ − 1/ε₀, as a mean over directions, is 0.0534. The longitudinal polar modes that screen most lie between 9 and 47 meV. One mean stands for them only roughly.", "Electrons, at Γ: the conductivity mass is 0.21, and α uses ⟨√m⟩² = 0.22. Summed over the polar modes, α is 0.62, and with a mean phonon of 26 meV the length √(ħ/2mω) is 25.9 Å. The polaron is bound by 16.0 meV, and its mass is 0.24.", "Holes, at a point near k = (0, 0.27, 0.91): the conductivity mass is 0.62, and α uses ⟨√m⟩² = 0.79. Summed over the polar modes, α is 1.19, and with a mean phonon of 26 meV the length √(ħ/2mω) is 13.7 Å. The polaron is bound by 31.2 meV, and its mass is 0.82. With the band's anisotropy, the coupling is taken to add to the polaron's mass as α = 1.49 would in a round band. By direction and band, the masses run from about 0.42 to 5.8 or more, so one mass stands for them only roughly. At 0.43 Å⁻¹ from this edge the band is still within 0.03 eV of it, where even the heaviest fitted mass would put it 0.12 eV away. So the band is flatter along that way than the model takes it to be, or has another valley there, and these carriers' values are rough.", "With so narrow a calculated gap, ε∞ and a light band's mass can be far off, and the polarons' values with them."]}, "run_times": {"this_property": ["r²SCAN DFPT Γ-point phonons, permittivity and Born charges with their ground state (4 atoms, 256 k-points, further k-points of its own for the field's response): 17 s on 16 vCPUs (AMD EPYC).", "r²SCAN single point with band energies, 3 runs (4 atoms, 108 k-points): from 4 s (bands at 1 k-point) to 7 s (bands at 197 k-points) on 4 vCPUs (AMD EPYC), summing to 17 s.", "Together these used 5.7 vCPU-minutes."]}}